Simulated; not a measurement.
{"formula": "Ti2RhPdAl2", "space_group": "P-6m2", "property": "electric field gradients and quadrupole couplings", "method": {"name": "r²SCAN", "program": "our DFT code", "known_error": "In our tests on 74 crystals, none a known magnet or with a U, 83 quadrupole couplings lay typically 10% from the measured ones, but small ones can be far off, and in four salts with nearly degenerate d orbitals Fe's Mössbauer splittings were mostly 1.6 to 3 times too large."}, "notes": ["The gradients are for atoms at rest. Vzz is the tensor's principal value of largest size. A coupling is the size of eQVzz/h, for the isotope's tabulated quadrupole moment Q (Stone, IAEA, INDC(NDS)-0833, 2021). A site's number counts its element's sites in the structure's order.", "The gradient at Pd is what is left of large parts that cancel. In our repeats of gradients over 0.3 × 10²¹ V/m² that passed our other checks, our DFT code's and VASP's sizes differed by over a quarter at 3 of 36 sites of Pd and 12 of 55 of Pt.", "The gradients are those of the magnetic state, whose order, uneven filling of the orbitals or slight distortion can give a site a gradient or an asymmetry that the structure's symmetry forbids. Where it makes a site's atoms differ, the largest is given. An NQR line leaves out the hyperfine field of that order, which would split it."], "caution": "Some of these results are doubtful; see the notes after them.", "values": {"sites": {"Ti": {"Vzz_1e21_V_per_m2": 0.62, "asymmetry": 0.0, "isotope": "49Ti", "quadrupole_coupling_size_MHz": 3.68, "highest_NQR_line_MHz": 0.788}, "Rh": {"Vzz_1e21_V_per_m2": 6.65, "asymmetry": 0.0}, "Pd": {"Vzz_1e21_V_per_m2": 7.62, "asymmetry": 0.0, "isotope": "105Pd", "quadrupole_coupling_size_MHz": 122, "highest_NQR_line_MHz": 36.5}, "Al1": {"Vzz_1e21_V_per_m2": 0.56, "asymmetry": 0.0, "Vzz_axis": "along c (towards a neighbouring Rh)", "isotope": "27Al", "quadrupole_coupling_size_MHz": 2.0, "highest_NQR_line_MHz": 0.599}, "Al2": {"Vzz_1e21_V_per_m2": 2.87, "asymmetry": 0.0, "Vzz_axis": "along c (towards a neighbouring Pd)", "isotope": "27Al", "quadrupole_coupling_size_MHz": 10.2, "highest_NQR_line_MHz": 3.06}}}, "structure": {"cell": {"a": 4.439, "c": 5.243}, "sites": [["Ti", "2g", 0, 0, 0.24], ["Rh", "1c", "1/3", "2/3", 0], ["Pd", "1f", "2/3", "1/3", 0.5], ["Al", "1d", "1/3", "2/3", 0.5], ["Al", "1e", "2/3", "1/3", 0]], "relaxed_in": "r²SCAN", "starting_structure": "a calculated one from the Open Quantum Materials Database"}, "ground_state": {"method": "r²SCAN", "program": "our DFT code", "energy_above_hull_meV_per_atom": 41, "magnetic_order": "antiferromagnetic", "kind_of_order_is_decided_in_this_method": false}, "notes_on_the_results": {"notes": ["By Löwdin's projections, Al1's p orbital along the axis of Vzz holds 0.79 electrons, and the two across it 0.87 each on average; Al2's p orbital along the axis of Vzz holds 0.72 electrons, and the two across it 0.88 each on average. These counts move charge from anions to cations, so they compare only between sites with like neighbours, and to about 0.03 electron. In our tests an imbalance of under 0.2 electron followed the gradient poorly.", "At Ti, Rh and Pd, a coarser mesh of k-points may change the gradient by up to a quarter, or by 0.04 × 10²¹ V/m² where it is small.", "The remaining notes are on the crystal's structure and ground state.", "The magnetic order is undecided, since the lowest states are too close to rank with confidence. Only some starts reach its moments, and DFT often gives such a metal moments that the real one lacks, so this one's may not be real."]}, "run_times": {"this_property": ["Our DFT code, r²SCAN single point with electric field gradients, 2 runs (12 atoms, spin-polarised): 20 s (605 k-points) and 30 s (1,176 k-points) on 16 vCPUs (AMD EPYC).", "Our DFT code, r²SCAN single point (12 atoms, 605 k-points, spin-polarised): 23 s on 16 vCPUs (AMD EPYC).", "Together these used 19 vCPU-minutes."]}}